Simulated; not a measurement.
{"series": "Loss of Me from MMeF2 as a radical, in the gas", "what_changes": "the central atom, M", "about": "These values are gathered from the members' own records, and the series may have further members that aren't given here. A pair of members is compared in the methods that have both. The methods disagree on it if two put it in opposite orders, each by more than any stated margin, and it's otherwise too close to tell if one is within that margin. Signs are counted likewise. A percentage is null where the mean size is within the margin. Agreement between methods doesn't show that they're right.", "quantities": [{"quantity": "the reaction's enthalpy at 298 K, in kJ/mol", "methods_and_checks": ["Single points, in Gaussian bases, on PBE0-D3(BJ) structures, with shared vibrational and spin–orbit terms. CCSD(T) is in a triple-zeta basis, with MP2's correction to quadruple zeta. A member may never have been made. The check that follows covers only the members that are marked as within it. On 36 measured main-group bond enthalpies (nearly all to H, halogens or alkyls, and none of them to Ga or In), ωB97M-V is off by a mean of 10 kJ/mol (3.1%), and passes the marks that were set beforehand."], "members": [{"member": "BMeF2", "ωB97M-V": 467.6, "PBE0-D3(BJ)": 448.7, "r²SCAN-D4": 428.3, "ωB97M(2)": 462.7, "CCSD(T)": 455.7}, {"member": "AlMeF2", "ωB97M-V": 366.4, "PBE0-D3(BJ)": 343.7, "r²SCAN-D4": 330.1, "ωB97M(2)": 355.4, "CCSD(T)": 353.9}, {"member": "GaMeF2", "ωB97M-V": 325.9, "PBE0-D3(BJ)": 317.2, "r²SCAN-D4": 301.7, "ωB97M(2)": 328.0, "CCSD(T)": 331.5}, {"member": "InMeF2", "ωB97M-V": 270.8, "PBE0-D3(BJ)": 258.5, "r²SCAN-D4": 240.8, "ωB97M(2)": 270.3, "CCSD(T)": 269.3}], "agreement": {"margin": 4.0, "all methods": {"on_each_member's_sign": {"agree": 4, "disagree": 0}, "on_each_pair's_order": {"agree": 6, "disagree": 0}}, "PBE0-D3(BJ) against ωB97M-V": {"on_each_member's_sign": {"agree": 4, "disagree": 0}, "on_each_pair's_order": {"agree": 6, "disagree": 0}, "mean_difference": -15.7, "mean_absolute_difference_as_percent_of_the_mean_size": 4.4, "mean_absolute_difference_in_changes_between_members_as_percent_of_their_mean_size": 7.7}, "r²SCAN-D4 against ωB97M-V": {"on_each_member's_sign": {"agree": 4, "disagree": 0}, "on_each_pair's_order": {"agree": 6, "disagree": 0}, "mean_difference": -32.4, "mean_absolute_difference_as_percent_of_the_mean_size": 9.1, "mean_absolute_difference_in_changes_between_members_as_percent_of_their_mean_size": 8.2}, "ωB97M(2) against ωB97M-V": {"on_each_member's_sign": {"agree": 4, "disagree": 0}, "on_each_pair's_order": {"agree": 6, "disagree": 0}, "mean_difference": -3.58, "mean_absolute_difference_as_percent_of_the_mean_size": 1.3, "mean_absolute_difference_in_changes_between_members_as_percent_of_their_mean_size": 6.9}, "CCSD(T) against ωB97M-V": {"on_each_member's_sign": {"agree": 4, "disagree": 0}, "on_each_pair's_order": {"agree": 6, "disagree": 0}, "mean_difference": -5.08, "mean_absolute_difference_as_percent_of_the_mean_size": 2.2, "mean_absolute_difference_in_changes_between_members_as_percent_of_their_mean_size": 10.3}}}, {"quantity": "the length of the bond that breaks, in Å", "methods_and_checks": ["Relaxed in PBE0-D3(BJ), in the DFT code. On 33 measured gas-phase bond lengths, PBE0-D3(BJ) is off by a mean of 0.009 Å (0.5%), and passes the marks that were set beforehand."], "members": [{"member": "BMeF2", "PBE0-D3(BJ)": 1.554}, {"member": "AlMeF2", "PBE0-D3(BJ)": 1.924}, {"member": "GaMeF2", "PBE0-D3(BJ)": 1.922}, {"member": "InMeF2", "PBE0-D3(BJ)": 2.118}]}]}